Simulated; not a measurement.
{"formula": "ZnP", "space_group": "Pbca", "property": "Seebeck coefficient against doping and temperature", "of": {"carriers": "holes"}, "method": {"name": "Boltzmann equation at a constant relaxation time, on HSE06's bands with spin–orbit coupling, as our own script fitted them to its levels and r²SCAN's", "program": "The DFT code and BoltzTraP2 26.3.1", "known_error": "In our only tests with gaps over 1 eV in r²SCAN, on three oxides and TiCoSb, whose gaps reach 2.2 eV, it fell short of all 14 measured coefficients, typically by a third."}, "notes": ["BoltzTraP2 interpolated the bands from 463 k-points that symmetry leaves distinct, and misses further points near the edges by about 4 meV.", "Each mass is that of one parabolic band with as many holes and the same conductivity or Seebeck coefficient.", "The values without an axis are for grains of all orientations side by side.", "While one sign of carrier conducts, the coefficient depends on how the relaxation time changes with energy, and not on its length. The second set of values has scattering in proportion to the density of states, which in doped crystals missed measurements by more, nearly always falling short, and sometimes had the wrong sign.", "The highest power factor is sought among the dopings of 10¹⁷ to 10²¹ per cm³ that give the coefficient the carriers' own sign, and leave the Fermi level within 0.5 eV of the gap.", "Doping only moves the Fermi level in the static crystal's bands, which is crude at 10²¹ per cm³. Phonon drag and polarons are left out, and whether the crystal can be so doped or so heated isn't calculated."], "caution": "Some of these results are doubtful; see the notes after them.", "structure": {"cell": {"a": 5.404, "b": 6.97, "c": 7.292}, "sites": [["Zn", "8c", 0.0305, 0.1186, 0.1359], ["P", "8c", 0.1309, 0.5675, 0.9052]], "relaxed_in": "r²SCAN", "starting_structure": "a calculated one, made by putting other elements into a structure from the Materials Project or the Crystallography Open Database and relaxing it with the learned potential PET-OMat"}, "values": {"net_doping_per_cm3": [1e+18, 1e+19, 1e+20, 1e+21], "seebeck_coefficient_microvolt_per_K": {"300 K": [462, 266, 94, 21], "600 K": [544, 346, 160, 45], "900 K": [595, 398, 208, 73]}, "seebeck_coefficient_with_scattering_by_density_of_states_microvolt_per_K": {"300 K": [426, 232, 65, -7], "600 K": [502, 305, 121, -3], "900 K": [548, 350, 160, 8]}, "seebeck_coefficient_by_axis_microvolt_per_K": {"a": {"300 K": [460, 264, 93, 22], "600 K": [543, 346, 160, 45], "900 K": [595, 398, 209, 73]}, "b": {"300 K": [482, 284, 106, 29], "600 K": [562, 365, 175, 58], "900 K": [613, 416, 223, 91]}, "c": {"300 K": [458, 262, 89, 16], "600 K": [537, 340, 154, 37], "900 K": [587, 390, 200, 62]}}, "conductivity_over_relaxation_time_1e18_per_ohm_m_s": {"300 K": [0.07, 0.7, 6.8, 53], "600 K": [0.067, 0.67, 6.5, 51], "900 K": [0.064, 0.64, 6.2, 49]}, "conductivity_over_relaxation_time_by_axis_1e18_per_ohm_m_s": {"a": {"300 K": [0.073, 0.73, 7.0, 56], "600 K": [0.07, 0.69, 6.7, 54], "900 K": [0.066, 0.66, 6.4, 52]}, "b": {"300 K": [0.033, 0.34, 3.9, 38], "600 K": [0.038, 0.38, 4.0, 38], "900 K": [0.039, 0.39, 4.0, 37]}, "c": {"300 K": [0.1, 1.0, 9.6, 63], "600 K": [0.095, 0.95, 9.0, 61], "900 K": [0.088, 0.87, 8.3, 58]}}, "undoped_seebeck_coefficient_microvolt_per_K": {"900 K": -156}, "undoped_seebeck_coefficient_with_scattering_by_density_of_states_microvolt_per_K": {"900 K": 255}, "undoped_seebeck_coefficient_by_axis_microvolt_per_K": {"a": {"900 K": -89}, "b": {"900 K": -480}, "c": {"900 K": 72}}, "undoped_conductivity_over_relaxation_time_1e18_per_ohm_m_s": {"900 K": 0.0021}, "undoped_conductivity_over_relaxation_time_by_axis_1e18_per_ohm_m_s": {"a": {"900 K": 0.0021}, "b": {"900 K": 0.0021}, "c": {"900 K": 0.0023}}, "undoped_carriers_of_each_sign_per_cm3": {"900 K": 1.5e+16}, "fermi_level_below_the_valence_band_top_eV": {"300 K": [-0.08, -0.01, 0.09, 0.44], "600 K": [-0.2, -0.08, 0.07, 0.42], "900 K": [-0.35, -0.17, 0.03, 0.4]}, "conductivity_mass_in_electron_masses": {"300 K": [0.41, 0.4, 0.41, 0.54], "600 K": [0.42, 0.42, 0.43, 0.55], "900 K": [0.44, 0.44, 0.45, 0.57]}, "seebeck_mass_in_electron_masses": {"300 K": [0.78, 0.77, 0.72, 0.7], "600 K": [0.74, 0.74, 0.73, 0.76], "900 K": [0.74, 0.74, 0.74, 0.84]}, "highest_power_factor_over_relaxation_time_1e10_W_per_m_K2_s": {"300 K": 6.7, "600 K": 17, "900 K": 30}, "doping_at_that_power_factor_per_cm3": {"300 K": 4e+19, "600 K": 1e+20, "900 K": 3e+20}, "seebeck_coefficient_at_that_power_factor_microvolt_per_K": {"300 K": 147, "600 K": 142, "900 K": 139}, "gap_of_these_bands_eV": 1.41}, "ground_state": {"method": "r²SCAN", "program": "dft", "energy_above_hull_meV_per_atom": 43, "magnetic_order": "none"}, "notes_on_the_results": {"notes": ["The bands are r²SCAN's, corrected by a fit to HSE06's own levels at 50 k-points. Near the edges the fit misses a point that is left out of it by about 8 meV, on average.", "The bands have a gap of 1.41 eV, against a gap of 1.06 eV in r²SCAN with spin–orbit coupling.", "Within 0.3 eV of their top, the valence bands have maxima at a point near k = (0.44, 0, 0) (2 valleys). Here k is in the reciprocal axes of the conventional cell. Valleys with a barrier of under 15 meV between them count as one.", "The undoped values hang on the gap, and the coefficient above all on the assumption that electrons and holes have the same relaxation time. At 900 K the two sets disagree even in its sign, so the bands alone don't settle it. At 900 K they hold only for a perfect crystal, since a real one's defects can outnumber so few carriers. At 300 and 600 K the gap is too wide for the sums to give them.", "The remaining notes are on the crystal's structure and ground state.", "At its size, the gap in r²SCAN is typically 20 to 40% too narrow, by our tests, and can be under half the real one."]}, "run_times": {"this_property": ["r²SCAN+SOC single point with band energies, 8 runs (16 atoms, 48 k-points): from 8 s (bands at 8 k-points) to 63 s (bands at 87 k-points) on 16 vCPUs, summing to 3.8 min.", "Gaussian-process model of a hybrid's correction to the bands, 4 runs: 2 s each on 4 vCPUs (AMD EPYC), summing to 8 s.", "HSE06+SOC single point with band energies, 4 runs (16 atoms, 3×3×3 k-mesh, light settings): from 61 s (bands at 9 k-points) to 1.8 min (bands at 12 k-points) on 32 vCPUs (Intel Xeon), summing to 5.8 min.", "BoltzTraP2, band interpolation and Boltzmann transport (16 atoms, 11 bands, 463 irreducible k-points): 17 s on 4 vCPUs (AMD EPYC).", "BoltzTraP2, band interpolation and search for valleys (16 atoms, 11 bands, 463 irreducible k-points): 14 s on 4 vCPUs (AMD EPYC).", "Together these used 4.2 vCPU-hours."]}}